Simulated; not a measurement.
{"formula": "Na2TlSbCl6", "space_group": "R3", "property": "band gap under pressure", "method": {"name": "r²SCAN+rVV10, from cells of slightly less and more volume with the shape and atoms relaxed, at 0 K", "program": "dft", "known_error": "In our tests of r²SCAN on nine mostly stiff crystals without moments, the gap's dE/d ln V was on average 1.0 eV from the measured one and its dE/dP 7 meV per GPa, though a soft crystal's error per GPa can be many times that."}, "notes": ["The slopes leave out spin–orbit coupling, which can change them.", "The remaining notes are on the crystal's structure and ground state.", "Without spin–orbit coupling, the gap in r²SCAN+rVV10 of a halide of Tl or Pb is typically about 10% too narrow.", "With spin–orbit coupling a gap in r²SCAN+rVV10 is usually too narrow, so it needn't be nearer the real one than the gap without."], "values": {"gap_slope_with_pressure_meV_per_GPa": 67.8, "gap_slope_with_log_volume_eV": -1.37, "least_direct_gap_slope_with_log_volume_eV": -1.56, "hydrostatic_bulk_modulus_GPa": 20.1}, "structure": {"cell": {"a": 7.143, "c": 18.9}, "sites": [["Na", "3a", 0, 0, 0], ["Na", "3a", 0, 0, 0.4785], ["Tl", "3a", 0, 0, 0.1998], ["Sb", "3a", 0, 0, 0.6767], ["Cl", "9b", 0.0104, 0.3426, 0.7476], ["Cl", "9b", 0.0278, 0.6027, 0.2552]], "relaxed_in": "r²SCAN+rVV10", "starting_structure": "a calculated one from the Alexandria database"}, "ground_state": {"method": "r²SCAN+rVV10", "program": "dft", "energy_above_hull_meV_per_atom": 40, "band_gap_eV": 3.55, "band_gap_with_spin_orbit_eV": 3.19, "magnetic_order": "none"}, "notes_on_the_results": {"notes": ["With 2% less and more volume (steps of 0.02 in ln V), and the shape and atoms relaxed, the pressure changes by +0.42 and −0.39 GPa, which is a bulk modulus of 20.1 GPa. Each 1% of volume changes a by 0.27% and c by 0.45%.", "The r²SCAN+rVV10 gap changes by +28 meV when squeezed and by −27 meV when stretched, so dE/d ln V is −1.37 eV and dE/dP is 67.8 meV per GPa.", "The least direct gap changes by +32 meV when squeezed and by −31 meV when stretched, so its dE/d ln V is −1.56 eV and its dE/dP is 77.6 meV per GPa."]}, "run_times": {"this_property": ["r²SCAN+rVV10 relaxation in a fixed cell, 7 runs (10 atoms, 162 k-points): from 7 s (1 step) to 25 s (6 steps) on 16 vCPUs (Intel Xeon), summing to 1.8 min.", "r²SCAN+rVV10 single point with band energies, 3 runs (10 atoms, 50 k-points, bands at 17 k-points): 46 to 48 s each on 4 vCPUs (Intel Xeon), summing to 2.4 min.", "Together these used 38 vCPU-minutes."]}}